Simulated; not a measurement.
{"formula": "Ba3Sb2", "space_group": "P-3m1", "property": "phonon spectrum", "method": {"name": "harmonic phonons by finite displacements in r²SCAN+rVV10", "program": "The DFT code for the forces and phonopy 4.13 for the interpolation, with our own scripts for the force constants and sums", "known_error": "In our tests of r²SCAN on insulators without moments, the highest optical frequency at Γ, without any longitudinal shift, was typically 1.3% from the measured one (91 crystals) and the entropy at 298 K 1.2% (62), with nine in ten within about 6 and 4%, but one soft polar mode was 30% too low."}, "notes": ["The force constants are from frozen waves at 4 distinct wavevectors, on a superlattice that is at least 11 Å across.", "The LO–TO splitting is from Born charges and ε∞ found by perturbation theory with r²SCAN.", "The optical frequencies at Γ are without the shift of the longitudinal modes.", "The sums over the modes are given whether or not the crystal survives to each temperature, and leave out anharmonicity and thermal expansion.", "An instability between the calculated wavevectors could be missed, as could a weak one to a uniform strain.", "The Debye temperature is that of a Debye spectrum with the same mean frequency, and can lie far from the usual one, which rests on the sound waves.", "The dispersion's lines are in the reciprocal axes of the conventional cell, and run from Γ up to the wave that doubles the primitive cell. A point with * is interpolated, which is least sure for the lowest branches, and can make a real mode imaginary. At ζ = 0 the longitudinal modes have their shift for that direction.", "The values leave out spin–orbit coupling."], "caution": "The crystal's structure or ground state is in some doubt; see the notes after the results.", "values": {"has_imaginary_modes": false, "highest_frequency_cm-1": 138, "optical_frequencies_at_gamma_cm-1": [61, 61, 68, 69, 70, 70, 87, 98, 109, 109, 115, 115], "highest_longitudinal_frequency_at_gamma_cm-1": 138, "frequencies_at_zone_boundary_cm-1": {"A": [30, 30, 51, 51, 51, 56, 72, 72, 79, 103, 111, 111, 112, 114, 114], "L": [35, 43, 45, 57, 61, 65, 72, 77, 85, 97, 98, 110, 110, 113, 115], "M": [37, 41, 47, 49, 53, 66, 66, 82, 83, 97, 98, 105, 109, 116, 116]}, "dispersion_cm-1": {"(ζ, 0, 0)": {"ζ = 0": [0, 0, 0, 61, 61, 68, 69, 70, 79, 87, 98, 109, 115, 115, 138], "ζ = 1/8*": [13, 15, 25, 58, 60, 66, 70, 74, 77, 88, 98, 108, 114, 115, 136], "ζ = 1/4*": [25, 28, 46, 53, 58, 61, 69, 72, 80, 93, 98, 107, 111, 115, 131], "ζ = 3/8*": [35, 39, 43, 53, 55, 67, 67, 71, 84, 97, 100, 106, 106, 116, 123], "ζ = 1/2": [37, 41, 47, 49, 53, 66, 66, 82, 83, 97, 98, 105, 109, 116, 116]}, "(ζ, ζ, 0)": {"ζ = 0": [0, 0, 0, 61, 61, 68, 69, 70, 79, 87, 98, 109, 115, 115, 138], "ζ = 1/6*": [24, 36, 49, 49, 60, 66, 66, 70, 80, 94, 97, 109, 109, 114, 128], "ζ = 1/4*": [30, 42, 43, 50, 63, 63, 72, 79, 84, 95, 99, 101, 112, 112, 118], "ζ = 1/3*": [31, 40, 40, 58, 58, 62, 77, 90, 90, 91, 91, 105, 105, 114, 116], "ζ = 1/2": [37, 41, 47, 49, 53, 66, 66, 82, 83, 97, 98, 105, 109, 116, 116]}, "(0, 0, ζ)": {"ζ = 0": [0, 0, 0, 61, 61, 68, 69, 70, 70, 98, 109, 109, 115, 115, 123], "ζ = 1/8*": [10, 10, 16, 60, 60, 67, 70, 70, 72, 98, 109, 109, 115, 115, 122], "ζ = 1/4*": [19, 19, 31, 56, 56, 64, 71, 71, 76, 98, 110, 110, 114, 114, 119], "ζ = 3/8*": [27, 27, 43, 53, 53, 61, 72, 72, 78, 100, 110, 110, 114, 114, 115], "ζ = 1/2": [30, 30, 51, 51, 51, 56, 72, 72, 79, 103, 111, 111, 112, 114, 114]}}, "density_of_states": {"bin_width_cm-1": 10, "percent_of_modes": [0, 1, 2, 8, 9, 9, 15, 10, 7, 10, 10, 14, 3, 1]}, "mean_frequency_cm-1": 78, "mean_frequency_by_element_cm-1": {"Ba": 71, "Sb": 87}, "debye_temperature_of_the_mean_frequency_K": 149, "widest_gap_cm-1": 0, "zero_point_energy_meV_per_atom": 14.5, "vibrational_free_energy_meV_per_atom": {"50 K": 12, "100 K": 2, "200 K": -34, "298 K": -81, "600 K": -273, "1000 K": -587}, "vibrational_entropy_J_per_K_mol_atoms": {"50 K": 11.8, "100 K": 25.6, "200 K": 41.8, "298 K": 51.6, "600 K": 68.9, "1000 K": 81.6}, "isochoric_heat_capacity_J_per_K_mol_atoms": {"50 K": 16.6, "100 K": 22.3, "200 K": 24.2, "298 K": 24.6, "600 K": 24.9, "1000 K": 24.9}, "isochoric_specific_heat_at_298_K_J_per_g_K": 0.188, "mean_on_site_force_constant_N_per_m": {"Ba": 47, "Sb": 60}, "rms_displacement_along_one_axis_at_298_K_Å": {"Ba": 0.138, "Sb": 0.12}, "rms_displacement_along_one_axis_at_0_K_Å": {"Ba": 0.046, "Sb": 0.043}, "rms_displacement_by_axis_at_298_K_Å": {"Ba": {"c": 0.145, "perpendicular to c": 0.134}, "Sb": {"c": 0.121, "perpendicular to c": 0.12}}}, "structure": {"cell": {"a": 5.888, "c": 7.326}, "sites": [["Ba", "1a", 0, 0, 0], ["Ba", "2d", "1/3", "2/3", 0.3028], ["Sb", "2d", "1/3", "2/3", 0.7877]], "relaxed_in": "r²SCAN+rVV10", "starting_structure": "a calculated one from the Open Quantum Materials Database"}, "ground_state": {"method": "r²SCAN+rVV10", "program": "dft", "energy_above_hull_meV_per_atom": 23, "magnetic_order": "none"}, "notes_on_the_results": {"notes": ["The zone's boundary is listed only where a wave doubles the cell. The softest mode there has 64% of its kinetic energy on Ba and 36% on Sb, and moves the atoms mostly perpendicular to c. Ba moves furthest.", "The spectrum has no gap wider than 6 cm⁻¹.", "The remaining notes are on the crystal's structure and ground state.", "The crystal lies 23 meV per atom above another structure of this formula, one from our own calculations in space group Pnma.", "In r²SCAN+rVV10, a gap as narrow as this crystal's is often half the real one, or less."]}, "run_times": {"this_property": ["r²SCAN+rVV10 single point (5 atoms, 288 k-points): 11 s on 4 vCPUs (AMD EPYC).", "r²SCAN+rVV10 single point, 22 runs: from 10 s (5 atoms, 288 k-points) to 25 s (10 atoms, 144 k-points) on 16 vCPUs, summing to 7.0 min.", "r²SCAN DFPT permittivity and Born charges with their ground state (5 atoms, 240 k-points, further k-points of its own for the field's response): 19 s on 16 vCPUs (AMD EPYC).", "phonopy, phonon spectrum and thermal properties from given force constants (5 atoms): 2 s on 4 vCPUs (AMD EPYC).", "phonopy, phonon density of states from given force constants (5 atoms): 2 s on 4 vCPUs (AMD EPYC).", "phonopy, phonon dispersion from given force constants (5 atoms): 1 s on 4 vCPUs (AMD EPYC).", "Together these used 2.0 vCPU-hours."]}}